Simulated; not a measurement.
{"formula": "Sc3Pd", "space_group": "Pnma", "property": "optical response and colour of a metal", "method": {"name": "r²SCAN", "program": "dft", "known_error": "In our tests on 21 metals, its reflectance near 633 nm missed the measured one by 4 percentage points in the median, but by 19 to 28 in copper, TiN and AuAl₂, and in an earlier test by 38 in VN."}, "notes": ["The spectrum is that of independent particles, without local fields or spin–orbit coupling. The free electrons' damping isn't calculated, but taken as 0.1 eV. The transitions between bands are smeared by 0.1 eV, and their lifetimes, which would smooth peaks and dips, are left out.", "A reflectance is a flat surface's at normal incidence, and the colour is that of its mirror reflection in daylight. They and ε are means over polarisations. The film is free-standing and has that mean ε, and the sunlight is AM1.5G. The sphere is far smaller than the wavelength, and a value for a range is a mean over photon energy.", "The lowest plasmon is taken as the first energy at which ε₁ rises through zero with an ε₂ under 2, or under 5 if that zero is sharp. The strongest peak of energy loss can lie far higher. Over 8 eV ε₁ often grazes zero, so the plasmon can be many eV wide, and another zero could have counted. Its energy hasn't been tested against measurement."], "structure": {"cell": {"a": 6.383, "b": 8.871, "c": 6.151}, "sites": [["Sc", "4c", 0.0189, 0.25, 0.1023], ["Sc", "8d", 0.193, 0.0522, 0.6964], ["Pd", "4c", 0.4238, 0.25, 0.9739]], "relaxed_in": "r²SCAN", "starting_structure": "a guess, made by putting other elements into a structure that a learned potential had relaxed, and scaling its cell"}, "values": {"unscreened_plasma_energy_of_free_electrons_eV": 1.96, "least_unscreened_plasma_energy_over_polarisations_eV": 1.82, "polarisation_of_plasmon_and_onset": "along a", "lowest_plasmon_eV": 12.16, "interband_onset_eV": null, "reflectance_percent": {"450 nm": 46, "550 nm": 54, "633 nm": 56, "650 nm": 57}, "permittivity_at_633_nm": {"ε1": -2.9, "ε2": 19}, "interband_ε2": {"0.5 eV": 42, "0.75 eV": 30, "1 eV": 29, "1.25 eV": 27, "1.5 eV": 25, "2 eV": 19, "3 eV": 9.6, "5 eV": 6.8}, "plasmonic_quality_−ε1/ε2_at_633_nm": 0.15, "colour_CIELAB": {"L*": 78, "a*": 0, "b*": 8, "C*": 8}, "sunlight_absorbed_by_an_opaque_piece_percent": 46, "daylight_through_a_10_nm_film_percent": 29, "width_of_hyperbolic_range_eV": 0.0, "absorption_of_a_small_sphere_in_water_um2_per_um3": {"400 to 700 nm": 21, "700 to 1350 nm": 5.2}, "mean_interband_ε2_from_800_to_2500_nm": 29}, "ground_state": {"method": "r²SCAN", "program": "dft", "energy_above_hull_meV_per_atom": 35, "magnetic_order": "none"}, "notes_on_the_results": {"notes": ["The free electrons' plasma energy is 1.96 eV (2.1 along a, 1.8 along b and 1.9 along c). The plasmon is given for light polarised along a, where the crystal conducts best. That polarisation's ε₁ first rises through zero at 0.71 eV, but with an ε₂ of 33 that is too damped to count as a plasmon. The lowest zero that is sharp, or has little loss, is the plasmon at 12.16 eV.", "For light polarised along a, the ε₂ of the transitions between bands is already over 1 at 0.3 eV, the lowest energy that is looked at, so no onset is given. A clear window, in which it stays under 1 just above the plasmon, is looked for only where the plasmon lies under 5 eV.", "At 633 nm, depending on the polarisation, it reflects 57% along a, 58% along b and 54% along c, a contrast of 3 points by the unrounded values.", "The absorption of a small sphere of it in water has no strong, clear peak between 0.5 and 5 eV, but rises to 66 μm² per μm³ by 5 eV. The sphere's plasmon needs ε₁ near −3.5 and a small ε₂.", "From 2.87 eV to 3.37 eV, ε₁ is negative for one polarisation and positive for another, and that is the widest of several such stretches. But to count as hyperbolic it has to be larger in size than ε₂ in both, and no such range is 0.05 eV wide. Within that stretch it comes nearest at 3.29 eV, where ε is 0.25 + 8.2i along a, −0.76 + 7.7i along b and 0.81 + 8.6i along c."]}, "run_times": {"this_property": ["r²SCAN single point with independent-particle optics (16 atoms, 200 k-points, 100-point k-mesh for the optics, 283 bands, k·p interpolation between the k-points): 70 s on 16 vCPUs (AMD EPYC)."]}}